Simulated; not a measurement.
{"formula": "YCu2Al", "space_group": "P6_3/mmc", "property": "electric field gradients and quadrupole couplings", "method": {"name": "r²SCAN", "program": "dft", "known_error": "In our tests on 74 crystals, 83 quadrupole couplings of various elements lay typically 10% from the measured ones, and within 25% four times in five, though small ones can be far off."}, "notes": ["The gradients are for atoms at rest. Vzz is the tensor's principal value of largest size. A coupling is the size of eQVzz/h, for the isotope's tabulated quadrupole moment Q (Stone, IAEA, INDC(NDS)-0833, 2021)."], "caution": "Some of these results are doubtful; see the notes after them.", "values": {"sites": {"Y": {"Vzz_1e21_V_per_m2": -2.05, "asymmetry": 0.0}, "Cu": {"Vzz_1e21_V_per_m2": 2.28, "asymmetry": 0.0, "Vzz_axis": "along c (towards a neighbouring Y)", "isotope": "63Cu", "quadrupole_coupling_size_MHz": 12.1, "highest_NQR_line_MHz": 6.06}, "Al": {"Vzz_1e21_V_per_m2": 3.2, "asymmetry": 0.0, "isotope": "27Al", "quadrupole_coupling_size_MHz": 11.3, "highest_NQR_line_MHz": 3.4}}}, "structure": {"cell": {"a": 4.262, "c": 8.806}, "sites": [["Y", "2c", "1/3", "2/3", 0.25], ["Cu", "4f", "1/3", "2/3", 0.5707], ["Al", "2a", 0, 0, 0]], "relaxed_in": "r²SCAN", "starting_structure": "a calculated one from the Alexandria database"}, "ground_state": {"method": "r²SCAN", "program": "dft", "energy_above_hull_meV_per_atom": 16, "magnetic_order": "none"}, "notes_on_the_results": {"notes": ["By Löwdin's projections, Cu's d orbitals hold 9.70 electrons, and dxy + dx²−y² − (dxz + dyz)/2 − dz² is −0.01, with z along the axis of Vzz. These counts move charge from anions to cations, so they compare only between sites with like neighbours, and to about 0.03 electron. A positive imbalance makes Vzz more positive, but uneven p orbitals, which aren't counted, often outweigh it.", "At Y and Al, a coarser mesh of k-points may change the gradient by up to a quarter, or by 0.04 × 10²¹ V/m² where it is small.", "The remaining notes are on the crystal's structure and ground state.", "Learned potentials relaxed some other structures of this formula and put them higher, and DFT didn't calculate them, so one may still be lower."]}, "run_times": {"this_property": ["r²SCAN single point with electric field gradients (8 atoms, 3,610 k-points): 6 s on 16 vCPUs (AMD EPYC).", "r²SCAN single point with electric field gradients (8 atoms, 1,800 k-points): 22 s on 4 vCPUs (AMD EPYC).", "r²SCAN single point (8 atoms, 864 k-points): 19 s on 4 vCPUs (AMD EPYC).", "Together these used 4.3 vCPU-minutes."]}}